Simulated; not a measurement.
{"formula": "HfRh", "space_group": "Pm-3m", "property": "sound speeds, the Debye temperature, and rough estimates of the thermal conductivity", "method": {"name": "Christoffel's equation for sound, starting from the crystal as relaxed in BLYP", "program": "dft", "run_in": "BLYP", "by_quantity": ["Debye temperature, longitudinal speed of sound, transverse speed of sound: BLYP, from the elastic constants"], "in_general": "The elastic constants, from strained cells in the ground state's own method, give the speeds and the Debye temperature. Cahill's model gives the conductivity of a glass, and Slack's formula a rough one for the crystal, with no scattering calculated and the anharmonicity guessed from Poisson's ratio. In our test on 51 measured crystals, with r²SCAN's elastic constants, Slack's was typically off by a factor of 2.6, either way. The ground state's own program gives the stresses. Our own scripts fit the elastic constants to them, and apply the published formulas."}, "values": {"longitudinal_sound_speed_of_a_polycrystal_in_km/s": 3.89, "shear_sound_speed_of_a_polycrystal_in_km/s": 1.36, "Debye_mean_of_the_sound_speeds_in_km/s": 1.52, "highest_sound_speed_in_any_direction_in_km/s": 4.12, "lowest_sound_speed_in_any_direction_in_km/s": 0.89, "acoustic_impedance_of_a_polycrystal_in_MRayl": 49.9, "Debye_temperature_from_the_elastic_constants_in_K": 172, "least_lattice_thermal_conductivity_at_300_K_by_Cahill's_model_in_W/(m_K)": 0.5, "lattice_thermal_conductivity_at_300_K_by_Slack's_formula_in_W/(m_K)": null}, "structure": {"cell": {"a": 3.315}, "sites": [["Hf", "1a", 0, 0, 0], ["Rh", "1b", 0.5, 0.5, 0.5]], "relaxed_in": "BLYP", "starting_structure": "a measured one from the Crystallography Open Database"}, "notes_on_the_results": {"notes": ["Sound, from the elastic constants by the DFT code's BLYP: in a polycrystal 3.89 km/s lengthwise and 1.36 in shear, from a bulk modulus of 162 GPa, a shear modulus of 23.9 GPa and a density of 12.82 g/cm³. Its acoustic impedance is 49.9 MRayl.", "The three waves' speeds in km/s are 3.70, 1.80 and 1.80 along a. Over all directions they range from 0.89 to 4.12.", "Debye temperature: 172 K, from a mean speed of 1.52 km/s, which is over the single crystal's directions and weights the slowest waves most.", "Cahill's model gives 0.50 W/(m K) at 300 K for the conductivity that its lattice would have as a glass, which is roughly the least that it could have.", "In BLYP it is a metal, whose electrons carry and scatter heat, so Slack's estimate is left out."]}, "run_times": {"this_calculation": ["BLYP relaxation in a fixed cell for the elastic constants, 2 runs (2 atoms, 25×25×25 k-mesh, 1 step): 8 s each on 16 vCPUs (AMD EPYC)."]}}